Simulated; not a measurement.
{"formula": "UNi2", "space_group": "P6_3/mmc", "property": "optical response and colour of a metal", "method": {"name": "r²SCAN", "program": "dft", "known_error": "In our tests on 21 metals, its reflectance near 633 nm missed the measured one by 4 percentage points in the median, but by 19 to 28 in copper, TiN and AuAl₂, and in an earlier test by 38 in VN."}, "notes": ["The spectrum is that of independent particles, without local fields or spin–orbit coupling. The free electrons' damping isn't calculated, but taken as 0.1 eV. The transitions between bands are smeared by 0.1 eV, and their lifetimes, which would smooth peaks and dips, are left out.", "A reflectance is a flat surface's at normal incidence, and the colour is that of its mirror reflection in daylight. They and ε are means over polarisations. The film is free-standing and has that mean ε, and the sunlight is AM1.5G. The sphere is far smaller than the wavelength, and a value for a range is a mean over photon energy.", "These are the figures of the magnetic order that is given, and can change much with that order. The plasma energy and colour can be far off if the moments are false. Correlation, which makes the electrons of a narrow f band heavier, is left out, so the real plasma energies are probably lower. Its magnetic order, with its orbitals, has less symmetry than the structure, and so adds to any difference between polarisations. Domains, or warmth, would average that part out. r²SCAN misplaces the f levels of uranium, so the transitions from or to them are unreliable.", "The lowest plasmon is taken as the first energy at which ε₁ rises through zero with an ε₂ under 2, or under 5 if that zero is sharp. The strongest peak of energy loss can lie far higher. Over 8 eV ε₁ often grazes zero, so the plasmon can be many eV wide, and another zero could have counted. Its energy hasn't been tested against measurement.", "The remaining notes are on the crystal's structure and ground state.", "A partly filled 5f shell has several states in r²SCAN, and a calculation can end in one that is up to 0.1 eV per atom above the lowest, with another gap and another ranking of the magnetic orders. In our tests, r²SCAN's volumes for metals with moments on uranium ran from 4% too small to 7% too large.", "DFT can miss strong correlation in the 5f bands of uranium, so the real states at the Fermi level may be quite different.", "r²SCAN can give a metal moments that are too large, or that the real one lacks, and can choose the wrong order."], "caution": "The crystal's structure or ground state is in some doubt; see the notes after the results.", "structure": {"cell": {"a": 4.897, "c": 8.248}, "sites": [["U", "4f", "1/3", "2/3", 0.0569], ["Ni", "2a", 0, 0, 0], ["Ni", "6h", 0.8354, 0.6708, 0.25]], "relaxed_in": "r²SCAN", "starting_structure": "a measured one from the Crystallography Open Database"}, "values": {"unscreened_plasma_energy_of_free_electrons_eV": 1.42, "polarisation_of_plasmon_and_onset": "none, as they are those of the mean ε", "lowest_plasmon_eV": 15.25, "interband_onset_eV": null, "reflectance_percent": {"450 nm": 61, "550 nm": 61, "633 nm": 62, "650 nm": 63}, "permittivity_at_633_nm": {"ε1": -1.1, "ε2": 34}, "interband_ε2": {"0.5 eV": 92, "0.75 eV": 81, "1 eV": 69, "1.25 eV": 56, "1.5 eV": 45, "2 eV": 34, "3 eV": 23, "5 eV": 9.8}, "plasmonic_quality_−ε1/ε2_at_633_nm": 0.03, "colour_CIELAB": {"L*": 83, "a*": 0, "b*": 1, "C*": 1}, "sunlight_absorbed_by_an_opaque_piece_percent": 35, "daylight_through_a_10_nm_film_percent": 13, "width_of_hyperbolic_range_eV": null, "absorption_of_a_small_sphere_in_water_um2_per_um3": {"400 to 700 nm": 9.4, "700 to 1350 nm": 2.9}, "mean_interband_ε2_from_800_to_2500_nm": 67}, "ground_state": {"method": "r²SCAN", "program": "dft", "energy_above_hull_meV_per_atom": 30, "magnetic_order": "antiferromagnetic", "kind_of_order_is_decided_in_this_method": false}, "notes_on_the_results": {"notes": ["With the transitions between bands, the lowest plasmon lies at 15.25 eV, where the mean ε₁ rises through zero and ε₂, with the free electrons' part, is 1.2.", "The mean ε₂ of the transitions between bands is already over 1 at 0.3 eV, the lowest energy that is looked at, so no onset is given. A clear window, in which it stays under 1 just above the plasmon, is looked for only where the plasmon lies under 5 eV.", "The absorption of a small sphere of it in water has no strong, clear peak between 0.5 and 5 eV, but rises to 50 μm² per μm³ by 5 eV. The sphere's plasmon needs ε₁ near −3.5 and a small ε₂.", "From 1.21 eV to 1.85 eV, ε₁ is negative for one polarisation and positive for another, and that is the widest of several such stretches. But to count as hyperbolic it has to be larger in size than ε₂ in both, and no such range is 0.05 eV wide. Within that stretch it comes nearest at 1.64 eV, where ε is 1.9 + 42i across c and −4.5 + 39i along c.", "The order of its spins splits polarisations that the structure makes alike, so its contrast between polarisations and any hyperbolic range may owe something to that order, and aren't given as values.", "The remaining notes are on the crystal's structure and ground state.", "The ground state's moments on uranium are the spins alone, without the orbital moments that spin–orbit coupling brings. The real moments on uranium, and their order, may be quite different, and in many such metals they vanish.", "The magnetic order is undecided, since the lowest states are too close to rank with confidence.", "In its magnetic order, a distortion strains the crystal by up to 0.5% and shifts atoms by up to 0.03 Å, which is averaged out in the structure that is given."]}, "run_times": {"this_property": ["r²SCAN single point with independent-particle optics (48 atoms, 216 k-points, 561 empty bands, k·p interpolation between the k-points, spin-polarised): 12 h on 32 vCPUs (Intel Xeon)."]}}